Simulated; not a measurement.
{"formula": "C4H8CoO7", "space_group": "P-1", "property": "Bader charges", "method": {"name": "r²SCAN+U+rVV10 (U = 2.3 eV on Co), with Bader's analysis of the density", "program": "our DFT code", "known_error": "In our tests on over 100 crystals, our DFT code's and VASP's mean charges of an element differed by 0.01 e in the median, and by about 0.3 e at most, in perchlorates, where our DFT code's match a calculation with all the electrons."}, "notes": ["Sites are numbered by element in the order of the structure's list, and are given only where an element's atoms differ by 0.05 e or more.", "A Bader charge is not an oxidation state: in a salt it's usually smaller, and in an alloy it also counts how the atoms share the space.", "Our own script averages the atoms' charges, and gives any maximum of the density on a bond between two like atoms of a non-metal or metalloid to those atoms.", "The remaining notes are on the crystal's structure and ground state.", "In our tests on oxides, the gap in r²SCAN with a U missed measured ones by 0.5 eV on average, and was about as often too wide as too narrow.", "r²SCAN+U+rVV10 can choose the wrong magnetic order, or give one to a crystal that really has none."], "caution": "The crystal's structure or ground state is in some doubt; see the notes after the results.", "values": {"mean_charges_e": {"Co": 1.49, "H": 0.5, "C": 0.84, "O": -1.27}, "charges_of_unlike_sites_e": {"H1": 0.09, "H2": 0.63, "H3": 0.65, "H4": 0.1, "H5": 0.63, "H6": 0.63, "H7": 0.64, "H8": 0.65, "C1": 1.71, "C2": -0.03, "C3": -0.03, "C4": 1.7}, "mean_basin_volumes_Å3": {"Co": 9.4, "H": 2.8, "C": 7.7, "O": 15.7}}, "structure": {"cell": {"a": 6.704, "b": 7.544, "c": 7.995, "alpha": 102.55, "beta": 111.5, "gamma": 91.69}, "sites": [["Co", "1a", 0, 0, 0], ["Co", "1e", 0.5, 0.5, 0], ["H", "2i", 0.0164, 0.4145, 0.2456], ["H", "2i", 0.2763, 0.8305, 0.828], ["H", "2i", 0.2579, 0.2238, 0.33], ["H", "2i", 0.2816, 0.7769, 0.5027], ["H", "2i", 0.3122, 0.0413, 0.8519], ["H", "2i", 0.2952, 0.2592, 0.1572], ["H", "2i", 0.3654, 0.7919, 0.1674], ["H", "2i", 0.41, 0.2599, 0.7103], ["C", "2i", 0.013, 0.3381, 0.8559], ["C", "2i", 0.0808, 0.5574, 0.2855], ["C", "2i", 0.2242, 0.6318, 0.4565], ["C", "2i", 0.2995, 0.5203, 0.595], ["O", "2i", 0.0989, 0.8004, 0.1461], ["O", "2i", 0.2011, 0.3952, 0.9767], ["O", "2i", 0.2116, 0.9434, 0.8491], ["O", "2i", 0.2593, 0.1621, 0.2082], ["O", "2i", 0.2897, 0.3496, 0.5402], ["O", "2i", 0.3686, 0.6056, 0.7652], ["O", "2i", 0.4926, 0.2359, 0.8339]], "relaxed_in": "r²SCAN+U+rVV10 (U = 2.3 eV on Co)", "starting_structure": "a measured one from the Crystallography Open Database"}, "ground_state": {"method": "r²SCAN+U+rVV10", "program": "our DFT code", "energy_above_hull_meV_per_atom": 110, "magnetic_order": "ferromagnetic", "kind_of_order_is_decided_in_this_method": false}, "notes_on_the_results": {"notes": ["The basins leave out 6% of the cell, where the density is under 0.001 electrons per bohr³.", "The remaining notes are on the crystal's structure and ground state.", "The magnetic order is undecided, since the lowest states are too close to rank with confidence."]}, "run_times": {"this_property": ["Our DFT code, r²SCAN+U+rVV10 single point with Bader charges (40 atoms, 120 k-points, spin-polarised): 1.8 min on 16 vCPUs (AMD EPYC)."]}}